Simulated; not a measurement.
{"formula": "TmZn", "space_group": "Pm-3m", "property": "the elastic constants, and the bulk, shear and Young's moduli, in a hybrid", "method": {"name": "small strains in a hybrid, starting from the crystal as relaxed in HSEsol", "program": "dft", "run_in": "HSEsol", "as_run": ["The DFT code strained the relaxed crystal in HSEsol. Its stresses are corrected for a coarse k-mesh by runs of r²SCAN. r²SCAN has next to no gap there, so that correction is rough."], "in_general": "The crystal is strained slightly along each independent direction, in the hybrid that relaxed it and its own magnetic order. Each cell's atoms are relaxed on a coarse k-mesh, and r²SCAN's change of stress on a fine one corrects for that, except in a magnetic or correlated insulator, or where a strain nearly closes r²SCAN's gap. The moduli are Hill's means at 0 K. The DFT code relaxes the crystal and each strained cell's atoms, and gives the stresses. Our own scripts combine them and fit the constants.", "caveats": ["Our PAW files hold the 4f electrons of Tm in the core, as those of a trivalent ion, so its 4f moments and levels are left out unless a method treats that shell by name."]}, "caution": "Some of these results are doubtful; see the notes after them.", "structure": {"cell": {"a": 3.482}, "sites": [["Tm", "1a", 0, 0, 0], ["Zn", "1b", 0.5, 0.5, 0.5]], "relaxed_in": "HSEsol", "starting_structure": "a measured one from the Crystallography Open Database"}, "values": {"bulk_modulus_in_GPa": 72, "shear_modulus_in_GPa": 44, "Young's_modulus_in_GPa": 109}, "notes_on_the_results": {"notes": ["The DFT code strained the relaxed crystal in HSEsol. Its stresses are corrected for a coarse k-mesh by runs of r²SCAN. r²SCAN has next to no gap there, so that correction is rough.", "Elastic constants in GPa (atoms relaxed under strains of about 2%): C₁₁ = 108, C₁₂ = 54.4, C₄₄ = 60.6.", "A polycrystal, by Hill's mean: bulk modulus 72.3 GPa, shear modulus 43.7 GPa, Young's modulus 109 GPa, Poisson's ratio 0.25.", "With 1,372 k-points on the coarse mesh in place of 1,331, the bulk and shear moduli are 72.4 and 43.7 GPa, and single strains' stiffnesses move by up to 1%.", "Held at the hybrid's lattice and not its own, and with its atoms relaxed, r²SCAN gives a bulk modulus of 74.3 GPa and a shear modulus of 42.0 GPa."], "on_the_method": {"caveats": ["With 1,372 k-points on the coarse mesh in place of 1,331, the bulk and shear moduli are 72.4 and 43.7 GPa, and single strains' stiffnesses move by up to 1%."]}}, "run_times": {"this_calculation": ["r²SCAN relaxation in a fixed cell for the elastic constants (2 atoms, 23×23×23 k-mesh, 1 step): 5 s on 4 vCPUs (AMD EPYC).", "r²SCAN relaxation in a fixed cell for the elastic constants, 2 runs (2 atoms, 23×23×23 k-mesh, 1 step): 11 to 15 s each on 16 vCPUs (AMD EPYC).", "HSEsol relaxation in a fixed cell for the elastic constants, 2 runs (2 atoms, 11×11×11 k-mesh, 1 step): 78 s to 2.0 min each on 16 vCPUs.", "r²SCAN single point for the elastic constants, 6 runs (2 atoms): from 3 s (11×11×11 k-mesh) to 19 s (23×23×23 k-mesh) on 4 vCPUs (AMD EPYC), summing to 49 s.", "HSEsol single point for the elastic constants, 2 runs (2 atoms, 1,372 k-points): 65 to 68 s each on 16 vCPUs (AMD EPYC).", "Together these used 99 vCPU-minutes."]}}